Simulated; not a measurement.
{"formula": "TiFeIrIn", "space_group": "F-43m", "property": "relaxed structure and formation energy", "method": {"name": "r²SCAN", "program": "dft", "known_error": "On magnetic metals in our tests, it missed measured formation enthalpies by 0.08 eV per atom and volumes by 2% on average. Its competing phases and elements may have used any of our builds. Put on one zero, their energies agreed within 0.13 meV per atom in nine of ten, but about one magnetic run in fifty ended in another state."}, "notes": ["A learned potential took the relaxation's first steps, and DFT finished it. No distortion of lower symmetry was looked for, except any that an order of spins or orbitals brings, so the crystal may be unstable against one.", "The values with spin–orbit coupling rest on a further run, with no atom moved and the spins started along c. All the others leave it out.", "The hull is built from a list of measured and predicted phases of these elements, in the same method. Most of those were relaxed by a learned potential and then loosely by DFT, which in a few left the potential's cell as it was.", "In our tests the cohesive energies of 22 transition metals missed by 0.4 eV per atom on average, and a compound carries its elements' errors in proportion.", "The states at the Fermi level are averaged over about 0.1 eV.", "Our list of phases has no other structure of this formula, so none was compared.", "r²SCAN puts the magnetic metals Cr, Fe and Co too low in energy beside many of their compounds, so one that has been made can seem unstable, most of all where that element is among its competing phases. In our tests, the formation energies of CoSb, Co₂P, Zr₂Co, HfCo₂, FeGe, FeSi and Cr₃Si lay about 0.1 to 0.2 eV per atom above measured ones, but those of Pt's alloys with Cr or Fe (CrPt₃, FePt, FePt₃ and Fe₃Pt) lay about as far below.", "r²SCAN can give a metal moments that are too large, or that the real one lacks, and can choose the wrong order."], "caution": "Some of these results are doubtful; see the notes after them.", "structure": {"cell": {"a": 6.259}, "sites": [["Ti", "4a", 0, 0, 0], ["Fe", "4c", 0.25, 0.25, 0.25], ["Ir", "4d", 0.75, 0.75, 0.75], ["In", "4b", 0.5, 0.5, 0.5]], "relaxed_in": "r²SCAN", "before_relaxation": {"source": "a calculated one from the Open Quantum Materials Database", "space_group": "F-43m", "cell": {"a": 6.215}, "sites": [["Ti", "4a", 0, 0, 0], ["Fe", "4c", 0.25, 0.25, 0.25], ["Ir", "4d", 0.75, 0.75, 0.75], ["In", "4b", 0.5, 0.5, 0.5]]}}, "values": {"formation_energy_eV_per_atom": -0.366, "energy_above_hull_meV_per_atom": 132, "cohesive_energy_eV_per_atom": 5.08, "band_gap_eV": 0.0, "states_at_fermi_level_per_eV_per_atom": 0.53, "unenhanced_sommerfeld_coefficient_mJ_per_K2_per_mol_of_atoms": 1.26, "density_g_per_cm3": 11.13, "volume_Å3_per_atom": 15.32, "magnetic_order": "antiferromagnetic", "kind_of_order_is_decided_in_this_method": true, "net_moment_μB_per_formula_unit": 0.0, "formation_energy_with_spin_orbit_eV_per_atom": -0.361, "band_gap_with_spin_orbit_eV": 0.0, "states_at_fermi_level_with_spin_orbit_per_eV_per_atom": 0.55, "dimensions_of_bonding": 3, "is_polar": false, "nearest_neighbours_Å": {"Fe–In": 2.71, "Ir–In": 2.71, "Ti–Fe": 2.71}, "neighbours": {"Ti": "4 Fe at 2.71 Å, 4 Ir at 2.71 Å and 6 In at 3.13 Å", "Fe": "4 Ti at 2.71 Å, 4 In at 2.71 Å and 6 Ir at 3.13 Å", "Ir": "4 In at 2.71 Å, 4 Ti at 2.71 Å and 6 Fe at 3.13 Å", "In": "4 Fe at 2.71 Å, 4 Ir at 2.71 Å and 6 Ti at 3.13 Å"}, "lowest_mixture_of_other_formulas": [{"formula": "Ti3Ir2In3", "space_group": "P-62m", "share_of_atoms": 0.4, "formation_energy_eV_per_atom": -0.617, "structure_is_by_analogy": true}, {"formula": "Ti2Ir3In2", "space_group": "R-3m", "share_of_atoms": 0.35, "formation_energy_eV_per_atom": -0.716, "structure_is_by_analogy": true}, {"formula": "Fe", "share_of_atoms": 0.25}], "energy_above_that_mixture_meV_per_atom": 132}, "notes_on_the_results": {"notes": ["The formation energy is relative to ω-Ti (lower in r²SCAN than its usual form), ferromagnetic bcc Fe, fcc Ir and tetragonal In.", "In its magnetic order, a distortion strains the crystal by up to 0.7%, which is averaged out in the structure that is given."]}, "run_times": {"relaxation_and_ground_state": ["The learned potential PET-OMat, first guess at the structure, which DFT may not use (4 atoms): 9 s on 4 vCPUs (AMD EPYC).", "r²SCAN single point, 5 runs (spin-polarised): from 13 s (4 atoms, 8×8×8 k-mesh, light settings) to 1.7 min (8 atoms, 256 k-points, light settings) on 4 vCPUs (Intel Xeon), summing to 4.1 min.", "r²SCAN single point (8 atoms, 1,728 k-points, spin-polarised): 75 s on 16 vCPUs (Intel Xeon).", "r²SCAN relaxation (4 atoms, 9×9×9 k-mesh, spin-polarised, 5 steps): 19 s on 4 vCPUs (Intel Xeon).", "r²SCAN relaxation, 2 runs (spin-polarised): 10 s (4 atoms, 15×15×15 k-mesh, 5 steps) and 68 s (16 atoms, 864 k-points, 6 steps) on 16 vCPUs (AMD EPYC).", "r²SCAN single point, 6 runs (light settings): from 7 s (4 atoms, 8×8×8 k-mesh) to 53 s (16 atoms, 128 k-points, spin-polarised) on 4 vCPUs (Intel Xeon), summing to 2.9 min.", "r²SCAN single point (16 atoms, 864 k-points, spin-polarised): 81 s on 16 vCPUs (Intel Xeon).", "r²SCAN relaxation (8 atoms, 294 k-points, spin-polarised, 5 steps): 24 s on 16 vCPUs (AMD EPYC).", "r²SCAN single point with band energies (16 atoms, 864 k-points, bands at 100 k-points, spin-polarised): 60 s on 16 vCPUs (AMD EPYC).", "r²SCAN single point with density of states (16 atoms, 75 k-points, 600-point k-mesh for the density of states, spin-polarised): 22 s on 16 vCPUs (AMD EPYC).", "r²SCAN+SOC single point with density of states (16 atoms, 75 k-points, 600-point k-mesh for the density of states): 52 s on 16 vCPUs (Intel Xeon).", "Together these used 2.2 vCPU-hours."]}}